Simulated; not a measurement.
{"formula": "CrRuRh2", "space_group": "Pmm2", "property": "magnetic moments under pressure", "method": {"name": "r²SCAN, from cells of slightly less and more volume with the shape and atoms relaxed, at 0 K", "program": "dft", "known_error": "In our tests of r²SCAN on three strongly magnetic metals, the net moment's fall with pressure was within 12% of the measured one in two of them, but three times too small in YFe₂, and in 29 crystals whose d ln m/d ln V was 1 or more, another meta-GGA found no magnetic order in half, and typically differed by a factor of two in the rest."}, "notes": ["The remaining notes are on the crystal's structure and ground state.", "r²SCAN puts the magnetic metals Cr, Fe and Co too low in energy beside many of their compounds, so one that has been made can seem unstable, most of all where that element is among its competing phases.", "r²SCAN can give a metal moments that are too large, or that the real one lacks, and can choose the wrong order."], "values": {"log_moment_slope_with_log_volume": 1.64, "hydrostatic_bulk_modulus_GPa": 247}, "structure": {"cell": {"a": 2.696, "b": 4.277, "c": 4.674}, "sites": [["Cr", "1a", 0, 0, 0], ["Ru", "1b", 0, 0.5, 0.3304], ["Rh", "1c", 0.5, 0, 0.4901], ["Rh", "1d", 0.5, 0.5, 0.837]], "relaxed_in": "r²SCAN", "starting_structure": "a calculated one from the Alexandria database"}, "ground_state": {"method": "r²SCAN", "program": "dft", "energy_above_hull_meV_per_atom": 27, "magnetic_order": "antiferromagnetic"}, "notes_on_the_results": {"notes": ["With 2% less and more volume (steps of 0.02 in ln V), and the shape and atoms relaxed, in the same magnetic order, the pressure changes by +5.18 and −4.70 GPa, which is a bulk modulus of 247 GPa. Each 1% of volume changes a by 0.35%, b by 0.32% and c by 0.33%.", "The integral of the spin density's size, which is 0.82 μB per atom, changes by −3.37% when squeezed and by +3.20% when stretched, so d ln m/d ln V is 1.64."]}, "run_times": {"this_property": ["r²SCAN relaxation in a fixed cell, 6 runs (8 atoms, 864 k-points, spin-polarised): from 17 s (1 step) to 52 s (3 steps) on 16 vCPUs, summing to 3.5 min."]}}